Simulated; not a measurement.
{"formula": "SrSnO3", "space_group": "C222_1", "property": "spin–orbit splittings at the band edges", "method": {"name": "r²SCAN with spin–orbit coupling", "program": "dft", "known_error": "In our tests on 11 semiconductors with no atom heavier than tellurium, r²SCAN's split-off energies were typically 5% under the measured ones (in Carrier and Wei, arXiv:cond-mat/0403409), while its gaps are usually too narrow, and its spin splittings have had only one test against measurement (Sakano et al., arXiv:1205.3005)."}, "notes": ["The bands, and so the gap, were made self-consistent with spin–orbit coupling, with no atom moved.", "The remaining notes are on the crystal's structure and ground state.", "The gap in r²SCAN is typically 20 to 30% too narrow, by our tests."], "structure": {"cell": {"a": 5.771, "b": 10.019, "c": 9.787}, "sites": [["Sr", "4a", 0.0493, 0, 0], ["Sr", "4b", 0, 0.3562, 0.25], ["Sn", "8c", 0.0541, 0.3312, 0.8892], ["O", "4a", 0.6132, 0, 0], ["O", "4b", 0, 0.8243, 0.25], ["O", "8c", 0.1436, 0.2478, 0.46], ["O", "8c", 0.2226, 0.4146, 0.712]], "relaxed_in": "r²SCAN", "starting_structure": "a calculated one from the Open Quantum Materials Database"}, "values": {"r²SCAN_gap_without_the_coupling_eV": 2.82, "r²SCAN_gap_with_the_coupling_eV": 2.82, "valence_top_at": "Γ", "conduction_bottom_at": "Γ", "valence_spin_splitting_meV": 1, "valence_spin_splitting_coefficient_α_eV_Å": "under 0.05", "conduction_spin_splitting_meV": 0, "conduction_spin_splitting_coefficient_α_eV_Å": "under 0.05"}, "measured": ["Measured on SrSnO3 (Pnma): band gap 4.1 eV.", "Measured on SrSnO3 (Pnma): band gap 4.0 eV (approximate value).", "Measured on SrSnO3 (Pnma): optical gap 3.88 eV (298 K, direct allowed transition, undoped, UV-visible absorption)."], "ground_state": {"method": "r²SCAN", "program": "dft", "energy_above_hull_meV_per_atom": 117, "magnetic_order": "none"}, "notes_on_the_results": {"notes": ["Without the coupling, neither edge is a threefold level that lies clear of the other bands, so no split-off energy is given.", "Spins at the valence edge: the band's two branches lie 1.1 meV apart. The edge lies 0.045 Å⁻¹ from Γ, where time reversal makes them meet, and under 1 meV higher than the band there. Near Γ they have no splitting that is linear in k, or one with a coefficient under 0.05 eV Å. The fit gives about 0.013, which is too small to be resolved here.", "Spins at the conduction edge: the band's two branches lie within 1 meV of each other. Near Γ they have no splitting that is linear in k, or one with a coefficient under 0.05 eV Å.", "The remaining notes are on the crystal's structure and ground state.", "The crystal lies 117 meV per atom above another structure of this formula, a measured one (COD 9014162) in space group Pnma."]}, "run_times": {"this_property": ["r²SCAN+SOC single point with band energies (20 atoms, 32 k-points, with a search for the band edges over many further k-points): 64 s on 16 vCPUs (Intel Xeon)."]}}